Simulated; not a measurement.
{"formula": "SmYbSe3", "space_group": "Cmcm", "property": "magnetic moments under pressure", "method": {"name": "r²SCAN+rVV10, from cells of slightly less and more volume with the shape and atoms relaxed, at 0 K", "program": "our DFT code", "known_error": "In our tests of r²SCAN on three strongly magnetic metals, the net moment's fall with pressure was within 12% of the measured one in two of them, but three times too small in YFe₂, and in 29 crystals whose d ln m/d ln V was 1 or more, another meta-GGA found no magnetic order in half, and typically differed by a factor of two in the rest; none of those tests used our PAW files with 4f in the core."}, "notes": ["The values leave out spin–orbit coupling.", "The remaining notes are on the crystal's structure and ground state.", "Sm is calculated as trivalent, with its 4f electrons held in the core, so their moment and levels are left out. Its PAW file is pslibrary's, regenerated with an added f projector that was set by agreement with VASP.", "r²SCAN binds trivalent Yb too weakly, by about 0.6 eV for each Yb atom beyond its usual error, and divalent YbCl₂ by 0.4, in our tests against measurement. It also puts Yb's filled 4f levels too high, which narrows the gap of a compound of divalent Yb or closes it.", "The ground state's values with spin–orbit coupling are our DFT code's without it, plus the changes that VASP finds in r²SCAN, since our DFT code can't add it with our PAW files that hold 4f electrons in the core.", "r²SCAN+rVV10 can give a metal moments that are too large, or that the real one lacks, and can choose the wrong order."], "caution": "The crystal's structure or ground state is in some doubt; see the notes after the results.", "values": {"log_moment_slope_with_log_volume": -0.47, "hydrostatic_bulk_modulus_GPa": 66.9}, "structure": {"cell": {"a": 3.988, "b": 13.066, "c": 9.853}, "sites": [["Sm", "4c", 0, 0.251, 0.25], ["Yb", "4a", 0, 0, 0], ["Se", "4c", 0, 0.9097, 0.25], ["Se", "8f", 0, 0.3541, 0.5676]], "relaxed_in": "r²SCAN+rVV10", "starting_structure": "a measured one from the Crystallography Open Database"}, "ground_state": {"method": "r²SCAN+rVV10", "program": "our DFT code", "energy_above_hull_meV_per_atom": 41, "magnetic_order_without_the_4f_moments_of_Sm": "antiferromagnetic"}, "notes_on_the_results": {"notes": ["With 2% less and more volume (steps of 0.02 in ln V), and the shape and atoms relaxed, in the same magnetic order, the pressure changes by +1.40 and −1.28 GPa, which is a bulk modulus of 66.9 GPa. Each 1% of volume changes a by 0.29%, b by 0.44% and c by 0.27%.", "The integral of the spin density's size, which is 0.14 μB per atom, changes by +0.86% when squeezed and by −1.00% when stretched, so d ln m/d ln V is −0.47.", "The remaining notes are on the crystal's structure and ground state.", "One compound that might be among its lowest competing phases, Sm₄Yb₁₁Se₂₂ (from the Materials Project, space group C2/m, with 37 atoms in its primitive cell), went uncalculated, so the energy above the hull may be too low.", "With an open 4f shell on Yb, the crystal may really have a gap: in our tests r²SCAN left none in NaYbS₂, to which HSE06 gave 2.2 eV.", "Spin–orbit coupling takes the ground state's density of states at the Fermi level from 0.33 to 0.49 per eV per atom."]}, "run_times": {"this_property": ["Our DFT code, r²SCAN+rVV10 relaxation in a fixed cell, 7 runs (20 atoms, 180 k-points, spin-polarised): from 4.5 min (1 step) to 17 min (5 steps) on 16 vCPUs (AMD EPYC), summing to 75 min."]}}